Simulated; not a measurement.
{"formula": "V4O7", "space_group": "P-1", "property": "relaxed structure and ground state", "method": {"name": "rev-vdW-DF2", "program": "VASP 6.6.1", "in_general": "The crystal is relaxed with density functional theory in VASP, a plane-wave PAW code, using rev-vdW-DF2, a nonlocal van der Waals functional, with spin. DFT starts from a learned potential's guess (PET-MAD or PET-OMat) where that lies near the starting structure, and from the starting structure too where the guess goes far. A few collinear magnetic orders are tried wherever a moment survives, and the relaxation keeps the starting symmetry unless such an order lowers it. All this is at 0 K, for perfectly ordered crystals, without zero-point energy, spin–orbit coupling or a Hubbard U. VASP gives the energies, forces and stresses, and our own optimiser moves the atoms and the cell, with the stress corrected for the finite cutoff.", "caveats": ["This functional's exchange is a GGA's, which makes a magnetic insulator's gap far too narrow, or closes it. In our test rev-vdW-DF2 gave NiCl₂ 1.0 eV, where HSE06 gave 4.2.", "The ground state's runs didn't search the filling of the open d or f shell, so a state of lower energy, perhaps with a gap, may have been missed."]}, "notes": ["This functional's exchange is a GGA's, which makes a magnetic insulator's gap far too narrow, or closes it. In our test rev-vdW-DF2 gave NiCl₂ 1.0 eV, where HSE06 gave 4.2."], "structure": {"cell": {"a": 5.513, "b": 6.766, "c": 7.009, "alpha": 64.41, "beta": 70.68, "gamma": 75.2}, "sites": [["V", "2i", 0.1807, 0.1039, 0.2589], ["V", "2i", 0.187, 0.0932, 0.7616], ["V", "2i", 0.2812, 0.6295, 0.5843], ["V", "2i", 0.2903, 0.6291, 0.0817], ["O", "2i", 0.0273, 0.1722, 0.019], ["O", "2i", 0.0845, 0.3901, 0.2577], ["O", "2i", 0.1702, 0.7754, 0.2979], ["O", "2i", 0.2063, 0.947, 0.5649], ["O", "2i", 0.3542, 0.3341, 0.5907], ["O", "2i", 0.399, 0.5325, 0.84], ["O", "2i", 0.4713, 0.8976, 0.8623]], "relaxed_in": "rev-vdW-DF2", "starting_structure": "a measured one from the Crystallography Open Database", "before_relaxation": {"space_group": "P-1", "cell": {"a": 5.514, "b": 6.797, "c": 7.004, "alpha": 63.97, "beta": 70.7, "gamma": 75.46}, "sites": [["V", "2i", 0.1816, 0.0997, 0.2593], ["V", "2i", 0.1856, 0.104, 0.7573], ["V", "2i", 0.2655, 0.6385, 0.5852], ["V", "2i", 0.296, 0.6242, 0.0789], ["O", "2i", 0.0247, 0.1714, 0.0194], ["O", "2i", 0.092, 0.4056, 0.254], ["O", "2i", 0.1695, 0.7746, 0.2974], ["O", "2i", 0.2045, 0.95, 0.5675], ["O", "2i", 0.3571, 0.328, 0.5918], ["O", "2i", 0.3945, 0.5276, 0.8405], ["O", "2i", 0.4582, 0.8896, 0.8714]]}}, "values": {"volume_Å3_per_atom": 10.02, "density_g_per_cm3": 4.75, "formation_energy_eV_per_atom": -2.513, "band_gap_eV": 0.0, "magnetic_order": "ferromagnetic", "net_spin_moment_μB_per_formula_unit": 6.0, "largest_atomic_spin_moment_μB": 1.24}, "measured": ["Measured at an unlisted temperature: a = 5.514 Å, b = 6.797 Å, c = 7.004 Å, α = 63.97°, β = 70.70° and γ = 75.46° (Marezio et al., Journal of Solid State Chemistry 6, 419, 1973; COD 1528718). The relaxed volume is 0.1% smaller. In the measured cell, the relaxed fractional coordinates put every atom within 0.12 Å of its measured place."], "notes_on_the_results": {"notes": ["Relaxed V₄O₇: space group P-1, 22 atoms in the primitive cell, 10.02 Å³ per atom, 4.75 g/cm³", "Neighbours: V1, V2, V3 and V4 have 6 O at 1.81 to 2.13 Å [VO₆ octahedron, uneven bonds, angles 77 to 106°]. O1 and O4 have 4 V at 1.96 to 2.12 Å. O2, O5, O6 and O7 have 3 V at 1.81 to 2.04 Å. O3 has 4 V (1 at 2.00, 2 at 2.04 and 1 at 2.13 Å). The shortest V–V distance is 2.76 Å.", "Formation energy: −2.513 eV per atom, from bcc V (space group Im-3m) and O₂ molecules.", "Magnetism: ferromagnetic, with a net moment of 6.00 μB per formula unit (μ₀M = 0.634 T). The moments within atomic spheres, whose radii are about 0.4 of each atom's shortest bond and so grow with it, are V1 1.08, V2 1.09, V3 1.24, V4 1.19, O2 −0.06, O5 −0.07, O6 −0.07, O7 −0.07 μB.", "This is the lowest state found from 27 collinear starts. On the structure relaxed from parallel spins, rougher runs with fewer k-points give the states these energies in meV per V, by the share of pairs that are opposed: parallel, 0; none of V4–V4 at 2.76 Å, none of V1–V2 at 2.77 Å, all of V3–V3 at 2.83 Å, none of V1–V3 at 2.91 Å, none of V1–V2 at 3.38 Å, none of V2–V3 at 3.41 Å and all at 3.49 Å, +25; none of V4–V4 at 2.76 Å, all of V1–V2 at 2.77 Å, none of V3–V3 at 2.83 Å, all of V1–V3 at 2.91 Å, none of V1–V2 at 3.38 Å, none of V2–V3 at 3.41 Å and none at 3.49 Å, +27; all of V4–V4 at 2.76 Å, none of V1–V2 at 2.77 Å, none of V3–V3 at 2.83 Å, none of V1–V3 at 2.91 Å, none of V1–V2 at 3.38 Å, none of V2–V3 at 3.41 Å and none at 3.49 Å, +42. With each relaxed and with the full k-points, the best other state of short period lies 19.8 meV per V higher. An order that turns over less often, as with two layers up and two down, or unevenly, as with one spin in four, lies closer to parallel spins, at +16.8 meV per V with the full k-points, but isn't counted as the best other state. The list leaves out further states, from +32 up.", "Band gap (rev-vdW-DF2): none, so it is a metal. The density of states at the Fermi level, averaged over about 0.1 eV, is 0.48 per eV per atom. Its spin polarisation is 100%, in favour of the majority spin. It is a half-metal: the minority spin has a gap of 2.91 eV, with the Fermi level 2.76 eV above the gap's lower edge."]}, "run_times": {"this_calculation": ["The learned potential PET-OMat, first guess at the structure, which DFT may not use (22 atoms): 8 s on 4 vCPUs (Intel Xeon).", "VASP, rev-vdW-DF2 single point, 33 runs: from 2.2 min (22 atoms, 24 k-points, spin-polarised, light settings) to 1.8 h (44 atoms, 144 k-points, spin-polarised) on 32 vCPUs, summing to 9.0 h.", "The learned potential PET-OMat, finite-difference Hessian to precondition DFT's relaxation, 4 runs: from 12 s (22 atoms) to 18 s (44 atoms) on 4 vCPUs, summing to 62 s.", "VASP, rev-vdW-DF2 relaxation, 4 runs (spin-polarised): from 47 min (22 atoms, 96 k-points, 9 steps) to 4.0 h (44 atoms, 48 k-points, 10 steps) on 32 vCPUs, summing to 12 h.", "VASP, rev-vdW-DF2 single point with band energies (22 atoms, 288 k-points, bands at 392 k-points, spin-polarised): 41 min on 32 vCPUs (AMD EPYC).", "Together these used 710 vCPU-hours."]}}